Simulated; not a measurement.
{"formula": "Ca4Ni4Ge3", "space_group": "Cmcm", "property": "plasma frequency and Fermi velocity", "method": {"name": "r²SCAN", "program": "The DFT code and BoltzTraP2 26.3.1", "known_error": "In our tests on 28 metals, its plasma frequencies missed the measured ones by 13% in the median and were mostly too high, most of all in the magnets Fe and FeSn, at 1.7 and 2.6 times the measured."}, "notes": ["BoltzTraP2 interpolated the bands from 4592 irreducible k-points. The sums over the Fermi surface are at 300 K, without spin–orbit coupling. The plasma frequency is Drude's, unscreened. All electrons are taken to have one mean free path λ, which isn't calculated. Correlations that make electrons heavier are left out."], "values": {"plasma_frequency_eV": 3.41, "rms_fermi_velocity_1e5_m_per_s": 4.62, "resistivity_times_mean_free_path_1e-16_ohm_m2": 21.7, "lowest_plasma_frequency_eV": 0.9, "highest_plasma_frequency_eV": 4.98, "resistivity_times_mean_free_path_along_best_axis_1e-16_ohm_m2": 11.2, "resistivity_times_mean_free_path_along_worst_axis_1e-16_ohm_m2": 184}, "structure": {"cell": {"a": 4.151, "b": 10.354, "c": 19.668}, "sites": [["Ca", "4a", 0, 0, 0], ["Ca", "4c", 0, 0.2697, 0.25], ["Ca", "8f", 0, 0.4427, 0.6501], ["Ni", "8f", 0, 0.1556, 0.6426], ["Ni", "8f", 0, 0.2715, 0.5338], ["Ge", "4c", 0, 0.9669, 0.25], ["Ge", "8f", 0, 0.2846, 0.0869]], "relaxed_in": "r²SCAN", "starting_structure": "a calculated one from the Materials Project"}, "ground_state": {"method": "r²SCAN", "program": "dft", "energy_above_hull_meV_per_atom": 0, "magnetic_order": "none"}, "notes_on_the_results": {"notes": ["The plasma frequency is 4.98 eV along a, 3.03 along c and 0.90 along b, with a root mean square of 3.41. On their own k-mesh, these sums have 0.40 states per eV and atom at the Fermi level.", "The resistivity times λ is 11.2 × 10⁻¹⁶ Ω m² along a, 23.1 along c and 184 along b, with a harmonic mean of 21.7."]}, "run_times": {"this_property": ["r²SCAN single point with band energies, 19 runs (22 atoms, 120 k-points): from 25 s (bands at 48 k-points) to 2.1 min (bands at 627 k-points) on 16 vCPUs (AMD EPYC), summing to 28 min.", "BoltzTraP2, band interpolation and Boltzmann transport, 5 runs (22 atoms, 12 bands): from 3 s (48 irreducible k-points) to 23 s (1,740 irreducible k-points) on 4 vCPUs, summing to 41 s.", "BoltzTraP2, band interpolation and Boltzmann transport (22 atoms, 12 bands, 4,592 irreducible k-points): 73 s on 32 vCPUs (Intel Xeon).", "Together these used 8.1 vCPU-hours."]}}